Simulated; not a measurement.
{"formula": "Fe2IrPd", "space_group": "P4/mmm", "property": "Bader charges", "method": {"name": "r²SCAN, with Bader's analysis of the density", "program": "our DFT code", "known_error": "In our tests on over 100 crystals, our DFT code's and VASP's mean charges of an element differed by 0.01 e in the median, and by about 0.3 e at most, in perchlorates, where our DFT code's match a calculation with all the electrons."}, "notes": ["A Bader charge is not an oxidation state: in a salt it's usually smaller, and in an alloy it also counts how the atoms share the space.", "Our own script averages the atoms' charges, and gives any maximum of the density on a bond between two like atoms of a non-metal or metalloid to those atoms.", "Electrons between the atoms, as in an electride, count as an atom's unless the density has a maximum there.", "The values leave out spin–orbit coupling.", "The remaining notes are on the crystal's structure and ground state.", "r²SCAN puts the magnetic metals Cr, Fe and Co too low in energy beside many of their compounds, so one that has been made can seem unstable, most of all where that element is among its competing phases.", "r²SCAN can give a metal moments that are too large, or that the real one lacks, and can choose the wrong order."], "structure": {"cell": {"a": 2.793, "c": 6.956}, "sites": [["Fe", "2g", 0, 0, 0.2414], ["Ir", "1c", 0.5, 0.5, 0], ["Pd", "1d", 0.5, 0.5, 0.5]], "relaxed_in": "r²SCAN", "starting_structure": "a calculated one from the Alexandria database"}, "values": {"mean_charges_e": {"Fe": 0.72, "Ir": -0.83, "Pd": -0.6}, "mean_basin_volumes_Å3": {"Fe": 10.2, "Ir": 17.3, "Pd": 16.6}}, "ground_state": {"method": "r²SCAN", "program": "our DFT code", "energy_above_hull_meV_per_atom": 13, "magnetic_order": "antiferromagnetic"}, "run_times": {"this_property": ["Our DFT code, r²SCAN single point with Bader charges (8 atoms, 810 k-points, spin-polarised): 42 s on 4 vCPUs (AMD EPYC)."]}}